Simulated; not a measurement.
{"formula": "Ag2HgGeTe2S2", "space_group": "C2", "property": "self-trapping of a carrier as a small polaron", "of": {"carrier": "hole"}, "method": {"name": "r²SCAN+rVV10 supercell at one k-point, searched from several distortions in PBEsol, with the carrier's self-interaction avoided by taking its energy from an orbital of the distorted, neutral cell and its forces from a run with a twentieth of it", "program": "VASP 6.6.1, with our DFT code for the permittivities", "known_error": "In 34 cases in oxides and halides, of which only three were free holes, it agreed with measurement on whether a carrier traps itself."}, "notes": ["A starting distortion around a single atom was calculated for Te, Ag and S, and for no other element.", "Only a few of the crystal's bonds and sites were distorted, so a trap elsewhere isn't ruled out.", "The values leave out spin–orbit coupling.", "The remaining notes are on the crystal's structure and ground state.", "r²SCAN+rVV10 puts Cu's and Ag's filled d levels too high, so such a compound's gap is typically 0.6 to 1.1 eV too narrow, and can close.", "With spin–orbit coupling a gap in r²SCAN+rVV10 is usually too narrow, so it needn't be nearer the real one than the gap without."], "values": {"trapping_energy_eV": 0.0}, "structure": {"cell": {"a": 13.286, "b": 5.929, "c": 5.912, "beta": 114.69}, "sites": [["Ag", "4c", 0.245, 0, 0.3191], ["Hg", "2a", 0, 0.4226, 0], ["Ge", "2b", 0, 0.9197, 0.5], ["Te", "4c", 0.139, 0.1829, 0.8427], ["S", "4c", 0.1063, 0.7268, 0.3582]], "relaxed_in": "r²SCAN+rVV10", "starting_structure": "a calculated one from the Open Quantum Materials Database"}, "ground_state": {"method": "r²SCAN+rVV10", "program": "our DFT code", "energy_above_hull_meV_per_atom": 47, "magnetic_order": "none"}, "notes_on_the_results": {"notes": ["The supercell has 48 atoms, and its images lie 11.2 Å apart. In that cell, at one mean-value k-point, away from Γ, VASP relaxed six starting distortions with PBEsol, in which none bound the hole, and then the likeliest of them with r²SCAN+rVV10. In r²SCAN+rVV10, at that k-point, the undistorted cell's highest filled orbital is 37% on Te, 33% on Ag and 24% on S, counting only what lies within spheres about the atoms.", "No self-trapped hole was found. From the likeliest starting structure it spread too far to count as localised in both functionals, even when the forces that it exerts on the atoms were artificially increased. So the trapping energy is given as 0. A large polaron, wider than the cell, isn't ruled out."]}, "run_times": {"this_property": ["Our DFT code, r²SCAN single point, 2 runs (8 atoms): 6 s (48 k-points) and 11 s (200 k-points) on 4 vCPUs.", "Our DFT code, r²SCAN single point with band energies, 3 runs (8 atoms, 120 k-points): from 11 s (bands at 10 k-points) to 35 s (bands at 179 k-points) on 4 vCPUs (Intel Xeon), summing to 69 s.", "Our DFT code, r²SCAN DFPT permittivity and Born charges with their ground state (8 atoms, 42 k-points): 4.3 min on 4 vCPUs (Intel Xeon 6975P-C).", "Our DFT code, r²SCAN DFPT Γ-point phonons with their ground state (8 atoms, 42 k-points): 33 min on 4 vCPUs (Intel Xeon 6975P-C)."]}}